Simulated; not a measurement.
{"formula": "CuGeO3", "space_group": "Pmma", "property": "orbital make-up of the electronic states", "method": {"name": "r²SCAN+U+rVV10 (U = 3 eV on Cu), with Löwdin's projections of the states", "program": "our DFT code", "known_error": "In our tests on eleven compounds of Cr to Ni, VASP's U, which acts on other orbitals than our DFT code's, gave the d states 1 to 9 points more of the valence edge, in one made the lowest empty state another band's, and moved the d states' centre up by up to 0.4 eV and the anion's p down by up to 0.6 in the five where those were compared, while another choice of orbitals often changes a share by 10 to 60% of itself."}, "notes": ["Our DFT code projects the states on free atoms' orbitals, made orthogonal by Löwdin's method, and our own script averages over energy, so counts and shares are approximate.", "A shell's centre is the mean energy of the middle 80% of its filled states, over all its element's atoms, and its marks are the means around their 10% and 90% points. Its count includes its share of the bonds, so a formally empty shell has one too.", "What a shell has below the lowest energy that is counted, as in the 2s bands of N, O and F, is left out, so its count can be short.", "Energies are from the valence-band top, and states are counted down to −12 eV, or −17 for Ge 4s. A shell may have gaps between its marks, so its centre is a mean and needn't be a level. Weight in a distant band can pull a mark far out, and the centre too.", "The U lowers the filled states of the shell that it acts on and raises the empty ones, so these figures depend on its size.", "The shares of the highest filled and the lowest empty state are means over any states that are degenerate with them. Those within 0.3 eV can differ, since a flatter band nearby can outweigh that state.", "The rest of the states lies in shells that aren't named, such as most elements' outer s, or in no orbital, as between the atoms. Most metals' empty p shells aren't projected on, so their neighbours' counts and shares take in part of that weight.", "The remaining notes are on the crystal's structure and ground state.", "In our tests on ten oxides and oxychlorides of divalent Cu, the gap in r²SCAN with a U missed measured ones by 0.4 eV on average, and was from 1.0 too narrow to 0.4 too wide.", "r²SCAN+U+rVV10 can choose the wrong magnetic order, or give one to a crystal that really has none."], "caution": "The crystal's structure or ground state is in some doubt; see the notes after the results.", "structure": {"cell": {"a": 8.215, "b": 2.947, "c": 4.806}, "sites": [["Cu", "2a", 0, 0, 0], ["Ge", "2f", 0.25, 0.5, 0.437], ["O", "2e", 0.25, 0, 0.6448], ["O", "4j", 0.078, 0.5, 0.2247]], "relaxed_in": "r²SCAN+U+rVV10 (U = 3 eV on Cu)", "starting_structure": "a calculated one from the Materials Project"}, "values": {"filled_shells": {"Cu 3d": {"electrons_per_atom": 9.2, "centre_eV": -3.15, "lower_mark_eV": -5.4, "upper_mark_eV": -1.1}, "Ge 4s": {"electrons_per_atom": 0.5, "centre_eV": -8.05, "lower_mark_eV": -9.0, "upper_mark_eV": -5.2}, "Ge 4p": {"electrons_per_atom": 1.0, "centre_eV": -4.98, "lower_mark_eV": -6.7, "upper_mark_eV": -2.4}, "O 2p": {"electrons_per_atom": 5.1, "centre_eV": -3.29, "lower_mark_eV": -6.6, "upper_mark_eV": -0.8}}, "shares_within_0.3_eV_of_the_valence_band_top_percent": {"O 2p": 72, "Cu 3d": 23, "Ge 4p": 1, "the rest": 3}, "shares_within_0.3_eV_of_the_conduction_band_bottom_percent": {"Cu 3d": 67, "O 2p": 22, "Ge 4p": 3, "Ge 4s": 1, "the rest": 6}, "shares_of_the_highest_filled_state_percent": {"O 2p": 77, "Cu 3d": 21, "Ge 4p": 1, "the rest": 2}, "shares_of_the_lowest_empty_state_percent": {"Cu 3d": 69, "O 2p": 19, "Ge 4p": 3, "Ge 4s": 1, "the rest": 7}}, "ground_state": {"method": "r²SCAN+U+rVV10", "program": "our DFT code", "energy_above_hull_meV_per_atom": 43, "magnetic_order": "antiferromagnetic"}, "notes_on_the_results": {"notes": ["The remaining notes are on the crystal's structure and ground state.", "The crystal's relaxation began in space group Pmna with 20 atoms in the primitive cell, and ended within 0.03 Å of the higher symmetry of space group Pmma.", "The electrons with a U may settle in several states, and this is the lowest that a search found in this cell."]}, "run_times": {"this_property": ["Our DFT code, r²SCAN+U+rVV10 single point with density of states (20 atoms, 75 k-points, 840-point k-mesh for the density of states, spin-polarised): 37 s on 16 vCPUs (AMD EPYC)."]}}